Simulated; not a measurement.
{"formula": "LiAgNpCl6", "space_group": "P-31c", "property": "relaxed structure and formation energy", "method": {"name": "r²SCAN+rVV10", "program": "dft", "known_error": "On compounds of Pa to Cm in our tests, with or without rVV10, it missed over 50 measured formation enthalpies by 0.07 to 0.08 eV per atom and 147 volumes by 2.2% on average."}, "notes": ["A learned potential took the relaxation's first steps, and DFT finished it. No distortion of lower symmetry was looked for, except any that an order of spins or orbitals brings, so the crystal may be unstable against one.", "The values with spin–orbit coupling rest on a further run, with no atom moved and the spins started along c. All the others leave it out. With Pa to Cm we haven't tested the coupling's effect on the formation energy against measurement, and it can differ much between functionals and between programs.", "The hull is built from a list of measured and predicted phases of these elements, in the same method. Most of those were relaxed by a learned potential and then loosely by DFT, which in a few left the potential's cell as it was.", "In our tests the cohesive energies of 22 transition metals missed by 0.4 eV per atom on average, and a compound carries its elements' errors in proportion.", "In our tests the cohesive energies of Th to Cm missed by up to 1 eV per atom.", "The formation energy is relative to bcc Li, fcc Ag, α-Np and Cl₂ molecules.", "Our list of phases has no other structure of this formula, so none was compared.", "A partly filled 5f shell has several states in r²SCAN, and a calculation can end in one that is up to 0.1 eV per atom above the lowest, with another gap and another ranking of the magnetic orders.", "The moments on neptunium are the spins alone, without the orbital moment, which opposes the spin and is usually as large or larger. The real moments on neptunium, and their order, may be quite different, or they may vanish.", "Neptunium has no stable isotope, so this crystal is radioactive.", "Its gap is called direct or indirect in the zone of the magnetic cell, which is twice as large as the crystal's primitive cell and folds its bands. r²SCAN puts the filled 5f levels of neptunium too high and the empty ones too low, so the real gap may be much wider than r²SCAN's, as it was by 1.5 to 2 eV in our tests of three dioxides.", "With spin–orbit coupling a gap in r²SCAN+rVV10 is usually too narrow, so it needn't be nearer the real one than the gap without.", "r²SCAN+rVV10 can choose the wrong magnetic order, or give one to a crystal that really has none."], "caution": "Some of these results are doubtful; see the notes after them.", "structure": {"cell": {"a": 6.514, "c": 11.938}, "sites": [["Li", "2c", "1/3", "2/3", 0.25], ["Ag", "2b", 0, 0, 0], ["Np", "2d", "2/3", "1/3", 0.25], ["Cl", "12i", 0.0069, 0.3501, 0.1276]], "relaxed_in": "r²SCAN+rVV10", "before_relaxation": {"source": "a calculated one from the Alexandria database", "space_group": "P-31c", "cell": {"a": 6.63, "c": 12.252}, "sites": [["Li", "2c", "1/3", "2/3", 0.25], ["Ag", "2b", 0, 0, 0], ["Np", "2d", "2/3", "1/3", 0.25], ["Cl", "12i", 0.0015, 0.348, 0.1303]]}}, "values": {"formation_energy_eV_per_atom": -1.852, "energy_above_hull_meV_per_atom": 0, "cohesive_energy_eV_per_atom": 3.81, "band_gap_eV": 1.6, "gap_is_direct": true, "least_direct_gap_eV": 1.6, "density_g_per_cm3": 4.27, "volume_Å3_per_atom": 24.38, "magnetic_order": "antiferromagnetic", "kind_of_order_is_decided_in_this_method": true, "net_moment_μB_per_formula_unit": 0.0, "formation_energy_with_spin_orbit_eV_per_atom": -1.848, "band_gap_with_spin_orbit_eV": 1.46, "dimensions_of_bonding": 3, "is_polar": false, "nearest_neighbours_Å": {"Li–Cl": 2.55, "Np–Cl": 2.61, "Ag–Cl": 2.72}, "neighbours": {"Li": "6 Cl at 2.55 Å [LiCl₆ octahedron]", "Ag": "6 Cl at 2.72 Å [AgCl₆ octahedron]", "Np": "6 Cl at 2.61 Å [NpCl₆ octahedron, angles 85 to 92°]", "Cl": "1 Li at 2.55 Å, 1 Np at 2.61 Å and 1 Ag at 2.72 Å"}, "shortest_distances_of_other_pairs_Å": {"Li–Np": 3.76}, "lowest_mixture_of_other_formulas": [{"formula": "Ag2NpCl6", "space_group": "Pnnm", "share_of_atoms": 0.5, "formation_energy_eV_per_atom": -1.523, "structure_is_from": "OQMD"}, {"formula": "Li2NpCl6", "space_group": "P-31m", "share_of_atoms": 0.5, "formation_energy_eV_per_atom": -2.167, "structure_is_by_analogy": true}], "energy_above_that_mixture_meV_per_atom": -7}, "notes_on_the_results": {"notes": ["Through its 6 Cl, Li shares edges with 3 Np, and corners with 6 Ag. Through its 6 Cl, Ag shares corners with 6 Li and 6 Np. Through its 6 Cl, Np shares edges with 3 Li, and corners with 6 Ag.", "The relaxed crystal is itself among the listed phases, one from Alexandria.", "Its band edges weren't searched for again with spin–orbit coupling, so its gap with that may be too wide."]}, "run_times": {"relaxation_and_ground_state": ["The learned potential PET-OMat, first guess at the structure, which DFT may not use (18 atoms): 9 s on 4 vCPUs (AMD EPYC).", "r²SCAN+rVV10 single point, 2 runs (18 atoms): 35 s (48 k-points, light settings) and 82 s (32 k-points, spin-polarised) on 4 vCPUs (Intel Xeon).", "r²SCAN+rVV10 single point, 14 runs (spin-polarised): from 11 s (18 atoms, 48 k-points, light settings) to 1.7 min (18 atoms, 96 k-points) on 16 vCPUs, summing to 11 min.", "r²SCAN+rVV10 single point (36 atoms, 54 k-points, spin-polarised): 4.7 min on 32 vCPUs (Intel Xeon).", "r²SCAN+rVV10 relaxation, 3 runs (spin-polarised): from 2.3 min (18 atoms, 108 k-points, 5 steps) to 4.2 min (36 atoms, 12 k-points, 4 steps) on 16 vCPUs, summing to 11 min.", "r²SCAN+rVV10 single point with band energies (36 atoms, 54 k-points, bands at 85 k-points, spin-polarised): 6.5 min on 32 vCPUs (Intel Xeon).", "r²SCAN+rVV10 single point with band energies, 2 runs (36 atoms, spin-polarised): 1.7 min (12 k-points, bands at 11 k-points) and 12 min (54 k-points, bands at 54 k-points) on 16 vCPUs.", "r²SCAN+rVV10+SOC single point with band energies (36 atoms, 12 k-points, bands at 11 k-points): 14 min on 16 vCPUs (Intel Xeon).", "Together these used 19 vCPU-hours."]}}